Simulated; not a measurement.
{"formula": "Ca5AgGa4", "space_group": "P4/mmm", "property": "Bader charges", "method": {"name": "r²SCAN, with Bader's analysis of the density", "program": "our DFT code", "known_error": "In our tests on over 100 crystals, our DFT code's and VASP's mean charges of an element differed by 0.01 e in the median, and by about 0.3 e at most, in perchlorates, where our DFT code's match a calculation with all the electrons."}, "notes": ["A Bader charge is not an oxidation state: in a salt it's usually smaller, and in an alloy it also counts how the atoms share the space.", "Our own script averages the atoms' charges, and gives any maximum of the density on a bond between two like atoms of a non-metal or metalloid to those atoms.", "Electrons between the atoms, as in an electride, count as an atom's unless the density has a maximum there."], "values": {"mean_charges_e": {"Ca": 1.31, "Ag": -1.27, "Ga": -1.32}, "mean_basin_volumes_Å3": {"Ca": 14.9, "Ag": 34.6, "Ga": 33.8}}, "structure": {"cell": {"a": 3.659, "c": 18.24}, "sites": [["Ca", "1a", 0, 0, 0], ["Ca", "2g", 0, 0, 0.1985], ["Ca", "2g", 0, 0, 0.3969], ["Ag", "1d", 0.5, 0.5, 0.5], ["Ga", "2h", 0.5, 0.5, 0.1012], ["Ga", "2h", 0.5, 0.5, 0.2969]], "relaxed_in": "r²SCAN", "starting_structure": "a calculated one from the Alexandria database"}, "ground_state": {"method": "r²SCAN", "program": "our DFT code", "energy_above_hull_meV_per_atom": 49, "magnetic_order": "none"}, "run_times": {"this_property": ["Our DFT code, r²SCAN single point with Bader charges (10 atoms, 392 k-points): 49 s on 4 vCPUs (AMD EPYC)."]}}